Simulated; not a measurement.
{"formula": "SbF5", "space_group": "C2/c", "property": "infrared spectrum", "method": {"name": "r²SCAN+rVV10, from the harmonic vibrations at Γ and the Born charges, with the response to a field in r²SCAN", "program": "dft", "known_error": "In our tests of r²SCAN on 200 measured infrared and Raman lines of 41 crystals, half of the frequencies were within 1.6% and nine in ten within 7%, soft ones worst, but no intensity was compared with a measurement."}, "notes": ["By symmetry, the optical modes are 7Ag + 8Bg, seen in Raman spectra alone; and 9Au + 9Bu, seen in infrared spectra alone.", "Only a few kinds of bond are examined in naming a mode's motion, so it may also stretch others.", "The lines are at their harmonic, transverse frequencies. Stability away from Γ wasn't calculated. Intensities are areas, averaged over directions and for a mole of the formula as it's written. A relative one has the largest as 100, and is null where symmetry forbids the line. Brackets give the direction of the field that is absorbed. Only the main shares of the kinetic energy are given.", "The values leave out spin–orbit coupling.", "The remaining notes are on the crystal's structure and ground state.", "The gap of a halide in r²SCAN+rVV10 is typically 25 to 35% too narrow, by our tests."], "caution": "Some of these results are doubtful; see the notes after them.", "values": {"infrared_active_lines": 18, "strongest_line_cm-1": 464, "its_intensity_km_per_mol": 268, "total_intensity_km_per_mol": 1126, "highest_polar_longitudinal_frequency_cm-1": 749, "lines": [{"frequency_cm-1": 70, "symmetry": "Au (∥ b)", "relative_intensity": 0, "raman_active": false, "kinetic_energy": "Sb 57%, F 43%"}, {"frequency_cm-1": 75, "symmetry": "Bu (⊥ b)", "relative_intensity": 0, "raman_active": false, "kinetic_energy": "Sb 63%, F 37%"}, {"frequency_cm-1": 84, "symmetry": "Bg", "relative_intensity": null, "raman_active": true, "kinetic_energy": "F 100%"}, {"frequency_cm-1": 105, "symmetry": "Ag", "relative_intensity": null, "raman_active": true, "kinetic_energy": "F 100%"}, {"frequency_cm-1": 121, "symmetry": "Au (∥ b)", "relative_intensity": 0, "raman_active": false, "kinetic_energy": "F 99%"}, {"frequency_cm-1": 121, "symmetry": "Bg", "relative_intensity": null, "raman_active": true, "kinetic_energy": "F 100%"}, {"frequency_cm-1": 137, "symmetry": "Bu (⊥ b)", "relative_intensity": 2, "raman_active": false, "kinetic_energy": "F 99%"}, {"frequency_cm-1": 150, "symmetry": "Au (∥ b)", "relative_intensity": 0, "raman_active": false, "kinetic_energy": "F 62%, Sb 38%"}, {"frequency_cm-1": 157, "symmetry": "Bu (⊥ b)", "relative_intensity": 96, "raman_active": false, "kinetic_energy": "F 62%, Sb 38%"}, {"frequency_cm-1": 171, "symmetry": "Ag", "relative_intensity": null, "raman_active": true, "kinetic_energy": "F 100%"}, {"frequency_cm-1": 180, "symmetry": "Bg", "relative_intensity": null, "raman_active": true, "kinetic_energy": "F 100%"}, {"frequency_cm-1": 186, "symmetry": "Ag", "relative_intensity": null, "raman_active": true, "kinetic_energy": "F 100%"}, {"frequency_cm-1": 203, "symmetry": "Bu (⊥ b)", "relative_intensity": 1, "raman_active": false, "kinetic_energy": "F 99%"}, {"frequency_cm-1": 227, "symmetry": "Au (∥ b)", "relative_intensity": 18, "raman_active": false, "kinetic_energy": "F 87%"}, {"frequency_cm-1": 246, "symmetry": "Bu (⊥ b)", "relative_intensity": 2, "raman_active": false, "kinetic_energy": "F 83%, Sb 17%"}, {"frequency_cm-1": 249, "symmetry": "Au (∥ b)", "relative_intensity": 0, "raman_active": false, "kinetic_energy": "F 80%, Sb 20%"}, {"frequency_cm-1": 264, "symmetry": "Bg", "relative_intensity": null, "raman_active": true, "kinetic_energy": "F 100%"}, {"frequency_cm-1": 264, "symmetry": "Bu (⊥ b)", "relative_intensity": 30, "raman_active": false, "kinetic_energy": "F 78%, Sb 22%"}, {"frequency_cm-1": 301, "symmetry": "Au (∥ b)", "relative_intensity": 2, "raman_active": false, "kinetic_energy": "F 75%, Sb 25%"}, {"frequency_cm-1": 304, "symmetry": "Ag", "relative_intensity": null, "raman_active": true, "kinetic_energy": "F 100%"}, {"frequency_cm-1": 310, "symmetry": "Bg", "relative_intensity": null, "raman_active": true, "kinetic_energy": "F 100%"}, {"frequency_cm-1": 336, "symmetry": "Ag", "relative_intensity": null, "raman_active": true, "kinetic_energy": "F 100%"}, {"frequency_cm-1": 380, "symmetry": "Au (∥ b)", "relative_intensity": 22, "raman_active": false, "kinetic_energy": "F 55%, Sb 45%"}, {"frequency_cm-1": 464, "symmetry": "Bu (⊥ b)", "relative_intensity": 100, "raman_active": false, "kinetic_energy": "F 96%", "motion": "stretches Sb–F"}, {"frequency_cm-1": 500, "symmetry": "Bg", "relative_intensity": null, "raman_active": true, "kinetic_energy": "F 100%", "motion": "stretches Sb–F"}, {"frequency_cm-1": 619, "symmetry": "Ag", "relative_intensity": null, "raman_active": true, "kinetic_energy": "F 100%", "motion": "stretches Sb–F"}, {"frequency_cm-1": 622, "symmetry": "Bg", "relative_intensity": null, "raman_active": true, "kinetic_energy": "F 100%", "motion": "stretches Sb–F"}, {"frequency_cm-1": 665, "symmetry": "Ag", "relative_intensity": null, "raman_active": true, "kinetic_energy": "F 100%", "motion": "stretches Sb–F"}, {"frequency_cm-1": 666, "symmetry": "Bg", "relative_intensity": null, "raman_active": true, "kinetic_energy": "F 100%", "motion": "stretches Sb–F"}, {"frequency_cm-1": 704, "symmetry": "Bu (⊥ b)", "relative_intensity": 29, "raman_active": false, "kinetic_energy": "F 79%, Sb 21%", "motion": "stretches Sb–F"}, {"frequency_cm-1": 707, "symmetry": "Bu (⊥ b)", "relative_intensity": 58, "raman_active": false, "kinetic_energy": "F 79%, Sb 21%", "motion": "stretches Sb–F"}, {"frequency_cm-1": 709, "symmetry": "Au (∥ b)", "relative_intensity": 45, "raman_active": false, "kinetic_energy": "F 78%, Sb 22%", "motion": "stretches Sb–F"}, {"frequency_cm-1": 720, "symmetry": "Au (∥ b)", "relative_intensity": 15, "raman_active": false, "kinetic_energy": "F 77%, Sb 23%", "motion": "stretches Sb–F"}]}, "structure": {"cell": {"a": 9.496, "b": 4.891, "c": 7.557, "beta": 113.87}, "sites": [["Sb", "4a", 0, 0, 0], ["F", "4e", 0, 0.1543, 0.25], ["F", "8f", 0.0925, 0.314, 0.959], ["F", "8f", 0.1924, 0.1523, 0.6382]], "relaxed_in": "r²SCAN+rVV10", "starting_structure": "a calculated one from the Alexandria database"}, "ground_state": {"method": "r²SCAN+rVV10", "program": "dft", "energy_above_hull_meV_per_atom": 0, "magnetic_order": "none"}, "notes_on_the_results": {"notes": ["The second strongest line, at 157 cm⁻¹, is 96% as strong as the strongest, so a small error could make them change places.", "The Born charges, as means over directions and each element's atoms, are 4.21 for Sb and −0.84 for F. A line's dipole needn't follow from the mean Born charges, since their principal values run from −2.30 to −0.54 for F.", "The remaining notes are on the crystal's structure and ground state.", "The crystal's relaxation moved far from the starting structure."]}, "run_times": {"this_property": ["r²SCAN+rVV10 finite-difference Γ-point phonons with their ground state (12 atoms, 60 k-points): 30 s on 16 vCPUs (AMD EPYC).", "r²SCAN DFPT permittivity and Born charges with their ground state (12 atoms, 60 k-points, further k-points of its own for the field's response): 13 s on 16 vCPUs (AMD EPYC).", "Together these used 11 vCPU-minutes."]}}